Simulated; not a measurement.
{"formula": "TiO2", "space_group": "I4_1/amd", "property": "point defect", "of": {"defect": "Mo on Ti's site"}, "method": {"name": "r²SCAN supercell at one k-point, searched from several starting structures in PBEsol, corrected for its size, and set against HSE06's band edges, with the energies of the states that are stable or nearly so from a larger supercell of 144 atoms", "program": "VASP 6.6.1, with our DFT code for the band edges and the permittivity, our DFT code for the search for higher spins, and pydefect 0.10.1 for the correction", "known_error": "Twenty-nine levels of Ti to Cu, nearly all in tetrahedral semiconductors, were 0.2 eV from measured ones on average, but both in gaps of over 3.5 eV were 0.8 too high; formation energies were 0.5 eV off for Schottky and Frenkel pairs, nearly all in halides, and a like calculation of neutral oxygen vacancies was 0.8 eV off; those tests had no larger supercell and no 4d or 5d guest."}, "notes": ["Charges from +2 to 0 were calculated, in a supercell of 72 atoms whose images lie 9.6 Å apart. There, at one mean-value k-point, away from Γ, VASP relaxed ten defect structures with PBEsol, and then, with r²SCAN, the best at each charge that the defect held. A relaxation stops, often at its first step in the second functional, once it is predicted to gain under 4 meV more in the first or 8 meV in the second, and that gain is counted. One that runs out of steps may have up to 50 meV left. The size correction (after Kumagai and Oba) uses a static permittivity of 27 to 57 by axis.", "The remaining notes are on the crystal's structure and ground state.", "The gap in r²SCAN is typically 20 to 30% too narrow, by our tests."], "caution": "Some of these results are doubtful; see the notes after them.", "structure": {"origin_choice": 2, "cell": {"a": 3.778, "c": 9.583}, "sites": [["Ti", "4a", 0, 0.75, 0.125], ["O", "8e", 0, 0.25, 0.0823]], "relaxed_in": "r²SCAN", "starting_structure": "a measured one from the Crystallography Open Database"}, "values": {"host_band_gap_eV": 3.64, "stable_charges": [2, 1, 0], "further_charges_may_be_stable": true, "transition_levels": [{"charges": "+2/+1", "above_valence_band_eV": 2.89, "below_conduction_band_eV": 0.75, "kind": "electron localised at the defect"}, {"charges": "+1/0", "above_valence_band_eV": null, "below_conduction_band_eV": null}], "formation_energy_with_fermi_level_at_valence_band_top_eV": {"+2": -5.27, "+1": -2.38, "0": 0.74}, "formation_energy_with_fermi_level_in_mid_gap_eV": -1.63, "growth_for_these_energies": {"favours_the_defect": "most", "chemical_potentials_from_elements_at_0_K_eV": {"Mo": -2.08, "Ti": -5.73}, "in_equilibrium_with": ["solid MoO₂ from the Materials Project"]}, "unpaired_electrons": {"+2": 0, "+1": 1, "0": 2}}, "ground_state": {"method": "r²SCAN", "program": "our DFT code", "energy_above_hull_meV_per_atom": 0, "magnetic_order": "none"}, "notes_on_the_results": {"notes": ["Aligned by the mean electrostatic potential, HSE06's valence-band top lies 0.63 eV below r²SCAN's, and its conduction-band bottom 0.49 eV above r²SCAN's, whose gap is 2.51 eV with the supercell's settings. Unless it is said below, a deep level stays put while those edges move, so its depth changes by that edge's shift.", "With r²SCAN, VASP also relaxed the states that are stable or nearly so in a larger supercell, of 144 atoms whose images lie 12.2 Å apart, and corrected them likewise. That changed their energies by +0.04 eV at +2, −0.02 eV at +1, 0.00 eV at +1 with the electron trapped and −0.04 eV at 0. The results include those changes, while the structures, the relaxation that follows a capture and any other state's energy are the first cell's. Counting from the valence-band top, the first cell alone gave (+2/+1) at 2.92 eV; (+1/0) unsettled at 3.16 eV.", "At the level (+2/+1) the electron is localised on a single Mo (one with 6 O neighbours). Its energy is taken from the orbital that it fills, in the distorted cell with that orbital empty, since r²SCAN would spread it out, and moves with the conduction-band bottom from r²SCAN to HSE06. The level (+1/0) isn't settled, since if the localised electron comes out too deep, it comes out too near the conduction band. The crossing (+2/0) doesn't depend on that, and lies 3.00 eV above the valence-band top.", "At a charge of +2, it has 6 O at 1.88 to 1.96 Å, where Ti had 6 O at 1.93 to 1.99 Å. At a charge of 0, with two unpaired electrons and 68% of the atoms' spin on one Mo, it has 6 O at 1.93 to 2.12 Å, where Ti had 6 O at 1.93 to 1.99 Å. At a charge of +1 the defect has the localised electron. 68% of its orbital is on one Mo. The Mo's 6 bonds to O, of 1.88 to 1.96 Å, change by between −0.04 and +0.16 Å.", "Where a closed shell's last filled and first empty orbitals lay close in energy and were at least partly localised, our DFT code relaxed it in r²SCAN both without spin and as a triplet, in the first supercell. For the charge of 0, where they lay 0.24 eV apart, the triplet was then relaxed in VASP too, and there it lies 0.40 eV lower than the closed shell, and so takes its place. The spins' order may differ in the larger supercell, where they weren't compared. No state with opposed spins and no net moment was sought.", "No figures are given for its capture of a hole at a charge of +1, since the larger supercell changed the energies of the two charges, but the atoms' relaxation between them was calculated only in the smaller one.", "Where Mo has a partly filled d or f shell, its levels are less sure, since r²SCAN misplaces such a shell. No run was made at a negative charge, since the search stops where PBEsol shows no level of the defect's own for more electrons, so such a state isn't ruled out.", "These numbers aren't settled, and are only for information. Counted from the valence-band top, the runs put the level (+1/0) at 3.12 eV.", "O₂ is taken as no richer than at 1000 K and 1 bar, and all else is at 0 K. With the Fermi level less than 2.63 eV above the valence-band top its energy is below zero, so it would form until it had pushed the Fermi level back.", "The charge +1 is stable by only 0.12 eV, which is within this method's error, so it may not be stable at all. Each charge's spin was chosen at a k-point that splits degenerate levels, and in PBEsol unless another came close there or a triplet was run as above, so a higher one may be the true one. Only the nearest neighbours are listed, so longer bonds may be left out. In such a compound of Ti, HSE06's gap may be too wide as well as too narrow, and the levels' depths err with it. The edges' error also passes into the formation energies of charged states, and of those with a shallow or localised carrier."]}, "run_times": {"this_property": ["Our DFT code, r²SCAN single point (6 atoms, 147 k-points): 3 s on 4 vCPUs (AMD EPYC).", "Our DFT code, HSE06 single point with band energies (6 atoms, 147 k-points, bands at 5 k-points): 23 s on 16 vCPUs (AMD EPYC).", "Our DFT code, r²SCAN single point with band energies (6 atoms, 243 k-points, bands at 4 k-points): 7 s on 4 vCPUs (AMD EPYC).", "Our DFT code, r²SCAN DFPT Γ-point phonons, permittivity and Born charges with their ground state (6 atoms, 200 k-points, further k-points of its own for the field's response): 23 s on 4 vCPUs (Intel Xeon).", "pydefect, finite-size charge corrections, 16 runs: 2 to 5 s each on 4 vCPUs (AMD EPYC), summing to 40 s.", "Our DFT code, r²SCAN relaxation of a supercell's atoms, to compare its spins, 2 runs (72 atoms, 1 k-point): 58 s (2 steps) and 6.1 min (spin-polarised, 5 steps) on 4 vCPUs (Intel Xeon).", "Its runs, timed or not, include those on the perfect crystal, and any on an element, but not those behind its hull of competing phases."]}}